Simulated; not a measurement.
{"step": "Rh(EtCp)(chd)* → Rh(chd)* + (EtCp)*", "covered_by": "NH*, 9 in the cell, or 5.7 a nm²", "abbreviations": {"EtCp": "ethylcyclopentadienyl, C7H9", "chd": "1,3-cyclohexadiene, C6H8"}, "face": "Rh(111)", "about": "Part of a network of reactions for the thermal atomic layer deposition of Rh on itself. The slab was cut from the crystal at rev-vdW-DF2's lattice (a = 3.811 Å), and is 6.6 Å thick, with its lowest 50% of atoms held. In rev-vdW-DF2's tests of this slab with Cl, CO and an adatom, a finer k-mesh than the energies' moved an energy of adsorption by up to 0.01 eV (0.6%), a wider cell (where the site was the same) by 0.04 eV (2.1%), and more held layers by 0.06 eV (3.0%), where the percentages are of those energies' mean size. The clean slab has no moment in rev-vdW-DF2, but r²SCAN+rVV10 has a magnetic state that is 3 meV an atom lower, which isn't used.", "method": "Plane-wave PAW DFT in our DFT code. rev-vdW-DF2 made the structures and vibrations, from starts that learned potentials proposed, and r²SCAN+rVV10, optB88-vdW and RPBE are single points on those structures. optB88-vdW is close kin to rev-vdW-DF2, so their agreement shows little. RPBE has no dispersion, so it binds large fragments too weakly, to the slab and to each other. A star marks what is adsorbed. Energies are electronic, with no zero-point energy unless they say so. PET-MAD ran with D3 dispersion. The slab is Rh100, with its lowest 50 atoms held, in a cell of 1.57 nm² by 27.5 Å, with a dipole correction. Its k-mesh is 2×2 shifted for structures and 3×3 for energies, which are extrapolated from a Gaussian smearing of 0.2 eV. Each energy had a search for lower electronic states. rev-vdW-DF2's also tested for a magnet, and the other methods have spin only where it found one. In a bond or a structure the slab's atoms are marked (s) and the layer's (l), and z is from the slab's highest atom under the layer alone. Atoms count as bonded within 1.22 times the sum of their covalent radii plus 0.1 Å, and hollows of different stacking aren't told apart. Wavenumbers are with the slab held still, so by the reduced mass the stretch of a bond to one of its atoms is too low, by up to about half where that atom is much the lighter. The layer is held still too, so the stretch of a heavy atom's bond to one of its light atoms can be several times too low. The layer's copies are spectators, and whatever the equation names is added to them. Every structure has that same count, which stay whole on the slab but are arranged anew, and its energy is taken against the layer alone, as its own search arranged it, which needn't be the lowest way. What is added can squeeze the spectators into the rest of a small cell, which can cost more than on a wide face at this coverage. Only a metal atom that is added, bare or in a complex, may bond to spectators, and not if one of its ligands is their like. Any other bond to one counts as another species, and so as another step. Whether such a layer would form, or last at a process's temperature, isn't tested here. Each reactant and product is at its lowest found, in a cell of its own with the whole layer. But Rh(EtCp)(chd)* was sought by landing the free molecule, so a lower form may lie behind a barrier. A path may pass through such a form, and the values still count from the given one.", "the_layer_alone_in_rev-vdW-DF2": {"copies_by_their_bonds": {"N to 3 Rh": 9}}, "search": "The learned potential PET-MAD began 32 scans, tried tops in 128 further arrangements of the spectators, and refined the lowest. DFT tried 2 of its lowest paths, and a lower one may exist. Moves between sites, of the spectators too, are taken to be faster than the step.", "known_errors": ["Against 15 barriers of small molecules on Ru, Rh, Ir and NiAl, derived from measurements (three are those of functionals that match molecular beams, one of them RPBE), the mean absolute error was 0.41 eV (46% of the mean size) in rev-vdW-DF2, 0.50 (55%) in r²SCAN+rVV10, 0.35 (39%) in optB88-vdW and 0.16 (18%) in RPBE. On average rev-vdW-DF2 put the 7 from the gas 0.56 eV (77%) too low, the 5 splittings on the surface 0.29 eV (31%) too low and the 3 recombinations 0.28 eV (22%) too high. In rev-vdW-DF2, 29 differences between them of over 0.2 eV (0.87 on average) were 58% off, and 86% had the right sign. So rev-vdW-DF2 missed our pass mark (0.2 eV and 25%, with differences under 50% off and 85% right in sign). RPBE met it. Trends between faces are barely tested. No measured case had a halogen, a precursor or a large ligand, or was on Mo or a silicide.", "In all 26 whole reactions that were checked against tabulated enthalpies (of metal halides, carbonyls and RuO₄), all four methods put the way from the gaseous precursor to the film too far uphill, by a mean 1.6 to 1.9 eV a molecule (47% to 57% of the mean size). Their spread doesn't show this error, and how it's shared among the steps is unknown.", "That check is of clean faces. Among spectators only two values were checked, water's binding among O on Ru and CO's barrier to burning among O on Rh (with 0.44 of a layer, against the measured 0.5), and the mean absolute error was 0.18 eV (20% of the mean size) in rev-vdW-DF2, 0.33 (37%) in r²SCAN+rVV10, 0.18 (21%) in optB88-vdW and 0.27 (30%) in RPBE. These are too few for a pass.", "A lower arrangement may exist. A fragment that is no step's reactant has seldom had such a start.", "Of 161 random states and tops on covered faces, a search twice as long from another seed found one lower by over 0.1 eV for 29 (18%), by 1.12 eV at most, and only a higher one for 25. It found one for 1 of the 2 that had none.", "In 14 random cases with no spin in the narrower cells, VASP's r²SCAN+rVV10 gave the saddles' heights over their two ends within 0.008 eV of this program's on average (1.0% of their mean size), and 0.04 eV at worst."], "outcome": "The top is a saddle that was converged on DFT's forces, with a negative curvature along its mode. DFT relaxations from its two sides gave the structures before and after it. Those could stop at 0.05 eV/Å, so either may be a shelf and no true minimum. It's the highest point of a path of several stages, not all of which DFT followed. The reactants are still whole on both sides of this saddle, so it only changes how they're bound. ", "top_above_the_reactants_eV": {"covered": {"rev-vdW-DF2": 2.03, "r²SCAN+rVV10": 1.99, "optB88-vdW": 1.86, "RPBE": 2.66, "range": "0.80 eV, 37% of their mean size (0.17 eV without RPBE)"}}, "top_above_the_free_molecule_eV": {"covered": {"rev-vdW-DF2": 1.03, "r²SCAN+rVV10": 0.75, "optB88-vdW": 0.64, "RPBE": 3.08, "range": "2.44 eV, 177% of their mean size (0.39 eV without RPBE)", "signs": "agree"}}, "rates": {"about": "By transition-state theory, at kT/h over the highest in free energy of the top and the two sides, with no tunnelling, diffusion or count of equivalent paths. Where two fragments meet, a constant is per site, and is to be multiplied by both coverages. The adsorbate's atoms vibrate harmonically on a rigid slab, with imaginary modes and those under 50 cm⁻¹ raised to that, which understates the entropy of what is loosely bound. They leave out the layer's own vibrations and the entropy of its arrangements. The products apart have no energy here, so no rise to them is counted.", "°C": [200, 300, 400], "forward": {"rev-vdW-DF2_zero_point_change_to_the_top_eV": -0.05, "rev-vdW-DF2_prefactor_over_the_top_at_300_°C_per_s": "5.3e+12", "log10_rate_constant_per_s": {"rev-vdW-DF2": [-8.4, -4.7, -2.1], "r²SCAN+rVV10": [-8.0, -4.4, -1.8], "optB88-vdW": [-6.7, -3.2, -0.8], "RPBE": [-15.2, -10.3, -6.8], "range": [8.5, 7.1, 6.0], "range_without_RPBE": [1.7, 1.5, 1.3]}}, "from_the_gas": {"about": "Of an ideal gas that is trapped at every collision, and then either leaves or takes this step, on 15 sites a nm². It assumes a free way to where the path begins, which may be a ready hole in the layer, so the real chance may be orders of magnitude lower.", "collisions_per_site_and_s_at_10_Pa": [4900.0, 4400.0, 4100.0], "log10_chance_per_collision_if_the_way_in_is_free": {"rev-vdW-DF2": [-16.5, -14.4, -12.9], "r²SCAN+rVV10": [-13.4, -11.9, -10.8], "optB88-vdW": [-12.3, -10.9, -10.0], "RPBE": [-38.3, -32.4, -28.3], "range": [26.0, 21.5, 18.3], "range_without_RPBE": [4.2, 3.5, 2.9]}}}, "in_rev-vdW-DF2": {"apart": {"Rh(EtCp)(chd)*": "no bond to the slab"}, "along_the_path": {"before": {"eV_against_the_top_on_the_structures_mesh": -2.01, "parting_Rh1–C16_Å": 2.2, "bonded": "no bond to the slab"}, "top": {"eV_against_the_top_on_the_structures_mesh": 0.0, "parting_Rh1–C16_Å": 2.13, "bonded": "Rh to 1 Rh"}, "after": {"eV_against_the_top_on_the_structures_mesh": -0.57, "parting_Rh1–C16_Å": 2.23, "bonded": "Rh to 3 Rh"}}, "at_the_top": {"bonds_to_the_slab_Å": {"Rh1–Rh(s)": [3.12]}, "own_bonds_Å": {"C2–C6": 1.53, "C6–C9": 1.5, "C9–C10": 1.38, "C10–C12": 1.44, "C12–C14": 1.37, "Rh1–C16": 2.13, "C9–C16": 1.48, "C14–C16": 1.48, "Rh1–C18": 2.39, "Rh1–C20": 2.04, "C18–C20": 1.45, "Rh1–C22": 2.11, "C20–C22": 1.43, "C22–C24": 1.51, "C24–C27": 1.53, "C18–C30": 1.37, "C27–C30": 1.5}, "bader_charge_e": -0.01, "bader_charges_e": {"Rh1": 0.33, "C2": 0.03, "C6": 0.04, "C9": -0.04, "C10": -0.07, "C12": -0.05, "C14": -0.1, "C16": -0.09, "C18": -0.06, "C20": -0.07, "C22": -0.05, "C24": 0.05, "C27": 0.04, "C30": -0.07}, "work_function_eV": {"the_layer_alone": 3.68, "with_it": 3.82}, "wavenumbers_cm-1": "88i 29 39 61 61 78 81 89 106 117 123 140 162 198 201 210 235 268 343 390 412 422 521 550 558 589 594 639 708 713 752 774 792 808 842 858 863 879 895 906 916 929 967 971 975 1002 1014 1026 1046 1053 1064 1082 1129 1144 1160 1162 1208 1226 1249 1276 1291 1305 1315 1341 1349 1359 1402 1406 1417 1428 1432 1432 1441 1455 1508 1547 2811 2876 2884 2898 2914 2933 2948 2981 2988 3005 3036 3041 3049 3058 3086 3098 3117", "to_the_nearest_spectators_Å": ["H19–H(l) 1.90", "H8–H(l) 2.05", "H28–H(l) 2.05"], "structure_Å": "Rh1 0.00 0.00 3.10; C2 1.56 3.35 4.32; H3 1.26 3.34 5.38; H4 1.94 2.34 4.08; H5 2.41 4.05 4.22; C6 0.42 3.75 3.40; H7 0.79 3.75 2.35; H8 0.15 4.80 3.62; C9 -0.83 2.92 3.48; C10 -2.08 3.30 3.03; H11 -2.32 4.23 2.51; C12 -3.05 2.29 3.39; H13 -4.11 2.34 3.14; C14 -2.41 1.28 4.06; H15 -2.87 0.40 4.51; C16 -0.96 1.60 4.12; H17 -0.53 1.54 5.13; C18 0.24 -2.20 4.01; H19 -0.62 -2.86 3.92; C20 0.10 -1.03 4.85; H21 -0.74 -0.93 5.54; C22 1.21 -0.12 4.82; H23 1.16 0.74 5.50; C24 2.61 -0.64 4.62; H25 3.30 0.19 4.40; H26 2.94 -1.08 5.58; C27 2.67 -1.69 3.51; H28 2.93 -1.21 2.54; H29 3.48 -2.42 3.70; C30 1.39 -2.43 3.31; H31 1.43 -3.25 2.58; Rh(s) -0.68 -0.31 0.06; H(l) -0.78 -3.44 2.11; H(l) -0.81 5.87 2.15; H(l) 4.79 -1.92 2.09"}}, "notes": ["Rh(EtCp)(chd)* is bound differently on the clean face (C to 1 Rh (×4)), so the two faces' values are of unlike states.", "The clean face's top is no saddle.", "In RPBE the reactant lies above the free molecule at this structure, so barriers and rates from that state mean little there."], "run_times": ["a search for a fragment's layers with the learned potential PET-MAD (162 atoms): 2,649 s on 16 vCPUs (AMD EPYC).", "anneals by molecular dynamics, and relaxations with a learned potential, and not DFT (118 atoms): 111 s on one shared H100.", "relaxations with a learned potential, and not DFT (118 atoms): 1 s on one shared H100.", "rev-vdW-DF2 relaxation of a slab in our DFT code, 4 runs (118 atoms): 83 to 121 s each on 16 vCPUs (AMD EPYC).", "rev-vdW-DF2 single point on a slab in our DFT code, with a search for lower electronic states, 4 runs (118 to 149 atoms): 78 to 2,135 s each on 16 vCPUs (AMD EPYC, Intel Xeon).", "a search for a fragment's poses with the learned potential PET-MAD (131 atoms): 1,600 s on 16 vCPUs (AMD EPYC).", "a search for a step's saddles with the learned potential PET-MAD, 2 runs (131 to 149 atoms): 6,288 to 7,043 s each on 16 vCPUs (AMD EPYC, Intel Xeon).", "a search for a fragment's poses among spectators with the learned potential PET-MAD (149 atoms): 997 s on 16 vCPUs (Intel Xeon).", "rev-vdW-DF2 search for a saddle and its ends in our DFT code, with the learned potential PET-MAD choosing the steps (149 atoms): 31,840 s on 16 vCPUs (Intel Xeon).", "r²SCAN+rVV10 single point on a slab in our DFT code, with a search for lower electronic states, 2 runs (118 to 149 atoms): 411 to 691 s each on 16 vCPUs (AMD EPYC, Intel Xeon).", "optB88-vdW single point on a slab in our DFT code, with a search for lower electronic states, 2 runs (118 to 149 atoms): 148 to 393 s each on 16 vCPUs (AMD EPYC, Intel Xeon).", "RPBE single point on a slab in our DFT code, with a search for lower electronic states, 2 runs (118 to 149 atoms): 116 to 174 s each on 16 vCPUs (AMD EPYC, Intel Xeon).", "rev-vdW-DF2 force constants of an adsorbate by finite differences in our DFT code, 6 runs (149 atoms): 1,892 to 3,029 s each on 16 vCPUs (Intel Xeon)."]}